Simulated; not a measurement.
{"formula": "CePrO2Te", "space_group": "I4mm", "property": "magnetic ground state among collinear orders", "method": {"name": "r²SCAN", "program": "our DFT code", "known_error": "On compounds of Ce, Yb and the actinides in our tests, it told rightly whether a magnet has a net moment or is an antiferromagnet in 29 of 41, and gave moments to 30 of 43 that have no magnetic order. Its competing phases and elements may have used any of our builds. Put on one zero, their energies agreed within 0.13 meV per atom in nine of ten, but about one magnetic run in fifty ended in another state."}, "notes": ["The moments are spins alone, and a site's is that within a sphere whose radius is about 0.4 of its atom's shortest bond.", "Pr is calculated as trivalent, with its 4f electrons held in the core, so their moment and levels are left out. Its PAW file is pslibrary's, regenerated with an added f projector that was set by agreement with VASP.", "Beside the open 4f shell of trivalent Ce, Eu or Yb, the gap in r²SCAN usually opens at the 4f levels, and was 4 to 8 times too narrow in our tests on five oxides.", "The ground state's values with spin–orbit coupling are our DFT code's without it, plus the changes that VASP finds in r²SCAN, since our DFT code can't add it with our PAW files that hold 4f electrons in the core.", "The moment on Ce is the spin alone, without the orbital moment, which opposes the spin and is usually larger."], "caution": "Some of these results are doubtful; see the notes after them.", "structure": {"cell": {"a": 4.089, "c": 13.009}, "sites": [["Ce", "2a", 0, 0, 0], ["Pr", "2a", 0, 0, 0.3181], ["O", "4b", 0, 0.5, 0.4115], ["Te", "2a", 0, 0, 0.6623]], "relaxed_in": "r²SCAN", "starting_structure": "a calculated one from the Open Quantum Materials Database"}, "values": {"magnetic_order_without_the_4f_moments_of_Pr": "ferromagnetic", "kind_of_order_is_decided_in_this_method": false, "net_moment_without_the_4f_moments_of_Pr_μB_per_formula_unit": 1.0, "magnetisation_without_the_4f_moments_of_Pr_T": 0.11, "site_moments_without_the_4f_moments_of_Pr_μB": {"Ce": 0.91}, "with_spin_orbit": {"sizes_of_spin_moments_without_the_4f_moments_of_Pr_μB": {"Ce": 0.88}, "net_spin_moment_without_the_4f_moments_of_Pr_μB_per_formula_unit": 0.99}, "without_it_on_the_same_k_points": {"sizes_of_spin_moments_without_the_4f_moments_of_Pr_μB": {"Ce": 0.89}, "net_spin_moment_without_the_4f_moments_of_Pr_μB_per_formula_unit": 1.0}, "list_of_orders_from_another_structure_or_filling": [{"order": "spins opposed in half of the Ce–Ce pairs at 4.08 Å and half at 7.10 Å", "energy_meV_per_magnetic_atom": -55}, {"order": "parallel spins", "energy_meV_per_magnetic_atom": 0}, {"order": "spins opposed in none of the Ce–Ce pairs at 4.08 Å and all at 7.10 Å", "energy_meV_per_magnetic_atom": 0.9}, {"order": "spins opposed in all of the Ce–Ce pairs at 4.08 Å and half at 7.10 Å", "energy_meV_per_magnetic_atom": 6.5}]}, "ground_state": {"method": "r²SCAN", "program": "our DFT code", "energy_above_hull_meV_per_atom": 0}, "notes_on_the_results": {"notes": ["The values with spin–orbit coupling rest on a further run, with no atom moved and the spins started along c. All the others leave it out. That run, and the one without it on the same k-points, are VASP's in r²SCAN, since our DFT code can't add it with our PAW files that hold 4f electrons in the core. VASP's hold them there too. A small change in Ce's spin doesn't show that the coupling matters little.", "By their coarse meshes of k-points, the list's energies can be several meV off.", "r²SCAN leaves the 4f electron of trivalent Ce at the Fermi level, which can make an insulator a metal. A partly filled 4f shell has several states in r²SCAN, and a calculation can end in one that is up to 0.1 eV per atom above the lowest. Pr's filled 4f level can really lie above the anions' bands, and narrow the gap greatly.", "The magnetic order is undecided, since an order that lay near or below parallel spins in rougher runs has no final run on this structure. The values are for the lowest that has one.", "This is the lowest state found from five collinear starts. The list's distances and energies, per Ce, are from rougher runs with fewer k-points, on the structure to which parallel spins first relaxed. With the two compared states relaxed and with the full k-points, the best other state lies 2.3 meV per Ce higher. The list leaves out the state without moments, which lies at +498.", "Parallel spins gain 63 meV per Ce by a distortion that changes the crystal's symmetry, to which an opposed order led. Much of that gain may come from another filling of the f orbitals, and not from the atoms' moves.", "A distortion to a lower symmetry strains the crystal by up to 0.4% and shifts atoms by up to 0.03 Å, which is averaged out in the structure that is given. Before that averaging, Ce has 4 O (1 at 2.32, 2 at 2.35 and 1 at 2.37 Å).", "Another order, which lay 0.9 meV per Ce above parallel spins in the rougher runs, has no final run on this state's structure. So their lead may be smaller.", "The list is from before parallel spins gained 63 meV per Ce, so its differences hold much of that gain, and aren't couplings of the spins.", "The ground state's band edges weren't searched for again with spin–orbit coupling, so its gap with that may be too wide."]}}